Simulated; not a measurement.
{"formula": "Zn2InGa2", "space_group": "P4/mbm", "property": "electric field gradients and quadrupole couplings", "method": {"name": "r²SCAN", "program": "dft", "known_error": "In our tests on 74 crystals, 83 quadrupole couplings of various elements lay typically 10% from the measured ones, and within 25% four times in five, though small ones can be far off."}, "notes": ["The gradients are for atoms at rest. Vzz is the tensor's principal value of largest size. A coupling is the size of eQVzz/h, for the isotope's tabulated quadrupole moment Q (Stone, IAEA, INDC(NDS)-0833, 2021).", "Spin–orbit coupling is left out, which can move the gradients at and beside In. In our tests it moved some heavy elements' by next to nothing, and Bi's in Bi₂Se₃ by over half."], "caution": "Some of these results are doubtful; see the notes after them.", "values": {"sites": {"Zn": {"Vzz_1e21_V_per_m2": -2.07, "asymmetry": 0.23, "isotope": "67Zn", "quadrupole_coupling_size_MHz": 6.11, "highest_NQR_line_MHz": 1.81}, "In": {"Vzz_1e21_V_per_m2": -3.6, "asymmetry": 0.0, "isotope": "115In", "quadrupole_coupling_size_MHz": 67.2, "highest_NQR_line_MHz": 11.2}, "Ga": {"Vzz_1e21_V_per_m2": -4.06, "asymmetry": 0.66, "Vzz_axis": "at right angles to c", "isotope": "69Ga", "quadrupole_coupling_size_MHz": 16.8, "highest_NQR_line_MHz": 8.99}}}, "structure": {"cell": {"a": 7.762, "c": 3.06}, "sites": [["Zn", "4g", 0.1212, 0.6212, 0], ["In", "2a", 0, 0, 0], ["Ga", "4h", 0.3236, 0.8236, 0.5]], "relaxed_in": "r²SCAN", "starting_structure": "a calculated one from the Alexandria database"}, "ground_state": {"method": "r²SCAN", "program": "dft", "energy_above_hull_meV_per_atom": 134, "magnetic_order": "none"}, "notes_on_the_results": {"notes": ["By Löwdin's projections, Ga's p orbital along the axis of Vzz holds 0.96 electrons, and the two across it 0.70 each on average. These counts move charge from anions to cations, so they compare only between sites with like neighbours, and to about 0.03 electron. In our tests such counts followed large changes of a gradient, but not always those of about 10%.", "At Zn and In, a coarser mesh of k-points may change the gradient by up to a quarter, or by 0.04 × 10²¹ V/m² where it is small.", "The remaining notes are on the crystal's structure and ground state.", "Started from a learned potential's guess instead, DFT relaxes the crystal into another form, with space group P4/mbm and 18.60 Å³ per atom, which is 6 meV per atom lower, and which the energy above the hull doesn't count."]}, "run_times": {"this_property": ["r²SCAN single point with electric field gradients (10 atoms, 2,160 k-points): 39 s on 16 vCPUs (Intel Xeon).", "r²SCAN single point with electric field gradients (10 atoms, 960 k-points): 49 s on 4 vCPUs (Intel Xeon).", "r²SCAN single point (10 atoms, 500 k-points): 42 s on 4 vCPUs (Intel Xeon).", "Together these used 16 vCPU-minutes."]}}